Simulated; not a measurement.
{"material": "amorphous SiO₂/largely crystalline HfO₂ with an oxide layer of 50% Lu and 50% Mo", "family": "dipole layers between amorphous silica and largely crystalline hafnia", "design": {"dopant": "Lu", "codopant": "Mo", "share": 50}, "added_cations_1e14_per_cm2": {"Lu": 3.63, "Mo": 3.63}, "method": "Learned potentials made this structure. NEP89 quenched the two films, and PET-MAD relaxed them, and then, with every mass set to 25 u, melted the middle of the stack at 5000 K, held it at 3200 K for 4.5 ps, cooled it to 1400 K in 9 ps and then to 100 K, and relaxed it. r²SCAN at 500 eV (PAW, Γ point, dipole correction) then relaxed it for up to 12 steps, towards 0.12 eV/Å. Atoms tagged 0 stayed where the potentials put them, and those tagged 2 moved as one body. The undoped stacks' and crystalline oxides' values were calculated beforehand in the DFT code, with the same PAW files. A threshold shift is the vacuum step of a blank, which is the same stack with a layer of HfO₂, less this stack's.", "check_against_measurements": "This method missed its check: for six elements, differences between mean shifts were 0.32 V off, where 0.25 was allowed and predicting no change gives 0.44. That supports a large change's direction, and not its size. The other quantities are unchecked. No measured shift was compared for Lu. No measured shift was compared for Mo.", "limits": "There is no silicon channel, gate metal or fixed charge, and the layer was put at the interface by hand. The potentials have no explicit long-range electrostatics. PET-MAD's energies favour large dipoles more than r²SCAN's do, so it probably exaggerates differences between layers. The slab's free faces can set its gap. The melt's height is fixed by an assumed volume for each oxide, which the added thickness mostly repeats.", "note": "This is one small glass. Its step scatters from glass to glass by 0.6 to 1.2 V, depending on the layer, so only the mean of many is a prediction. A state's shares are as the DFT code divides it among the atoms, and another division would give other shares.", "zero_of_the_shifts": "The blank only adds HfO₂ to HfO₂, which should shift nothing, yet its vacuum step lies 0.26 ± 0.05 V from that of the stack with no layer, for an unknown cause. So the zero of these shifts is unsure by about that much, and those from the blank were mostly more negative than the measured ones. This layer's mean shift is negative from the blank and positive from the stack with no layer, so the calculation doesn't show which way it moves a threshold.", "threshold_shift_of_all_cells_V": {"mean": -0.122, "standard_error": 0.081, "cells": 127, "mean_from_the_stack_with_no_layer": 0.147}, "r2SCAN": {"vacuum_step_hafnia_less_silica_eV": -0.803, "slab_gap_eV": 2.795, "highest_filled_state_shares": {"O": 0.95, "Si": 0.01, "Hf": 0.03, "Lu": 0.0, "Mo": 0.0}, "lowest_empty_state_shares": {"O": 0.37, "Si": 0.0, "Hf": 0.01, "Lu": 0.03, "Mo": 0.58}, "threshold_shift_V": -1.121, "largest_force_left_eV_per_angstrom": 0.096, "dopants": {"Lu": {"effective_coordination_number": 4.49, "oxygen_bond_angstrom": 2.151, "share_of_its_oxygens_on_Si": 0.47, "share_of_its_oxygens_on_Hf": 0.11}, "Mo": {"effective_coordination_number": 3.95, "oxygen_bond_angstrom": 1.778, "share_of_its_oxygens_on_Si": 0.12, "share_of_its_oxygens_on_Hf": 0.25}}, "Si_O_Si_bridges": 43, "oxygens_on_one_Si": 10, "O_O_bonds": 0}, "structure_from_the_learned_potentials": {"cell_angstrom": [10.5, 10.5, 30.0], "elements": "O O O O O Si O Si O O O O Si O Si O Si O Si O O O O Si O Si Si Si O Si O O O Si O Si Si O Si Si O O Si O O Si O Si O O O O O O O Si Si O O O O Si O O O O O O Si O O Si O O O O Hf O Hf Hf Hf Hf O O O O O O O Hf O O O O O O Hf O Hf Hf O O O O O O Hf O O O O Hf O Hf O O O Hf O Hf O O O O Hf O O O O O Hf Hf Hf O O Hf Hf O O Hf O Hf Hf Hf Lu Lu O O Lu O O O Lu O Mo Mo O O O O O O Mo O O Mo O O O O", "tags": "11101000101010011001111111101001000111111101001000110011101000000100001011211122222121222121112122121111212211212121222222112212221211111211211211111111111111111111111111", "positions_angstrom": [[4.725, 1.637, 10.26], [2.496, 7.868, 10.065], [7.108, 1.195, 10.946], [7.817, 4.798, 8.028], [0.613, 4.086, 11.924], [1.522, 1.25, 6.278], [5.402, 3.393, 7.772], [4.64, 0.647, 6.409], [3.141, 8.46, 12.69], [2.52, 8.545, 5.458], [4.513, 4.886, 9.736], [1.077, 5.396, 6.758], [4.604, 0.195, 9.46], [9.558, 6.74, 7.99], [8.636, 4.002, 6.872], [9.353, 1.186, 9.412], [1.94, 8.099, 11.62], [3.071, 0.876, 6.164], [10.462, 2.067, 8.631], [1.148, 6.82, 12.092], [5.646, 8.868, 13.024], [7.154, 6.322, 9.766], [3.136, 2.241, 14.216], [9.508, 4.343, 11.526], [8.966, 2.84, 11.413], [0.288, 0.09, 12.409], [5.413, 9.784, 16.169], [1.106, 8.886, 6.175], [6.61, 3.73, 10.572], [4.436, 5.568, 5.776], [0.708, 10.421, 5.715], [0.873, 2.925, 9.7], [4.964, 9.688, 5.775], [10.241, 6.297, 6.57], [1.336, 2.779, 5.672], [4.2, 9.475, 13.393], [5.959, 2.308, 11.037], [5.466, 0.734, 16.867], [3.79, 2.022, 12.762], [8.712, 1.333, 10.91], [8.954, 5.174, 12.758], [9.49, 5.153, 10.113], [2.011, 4.146, 6.304], [0.937, 9.364, 11.608], [1.316, 8.785, 7.802], [4.153, 4.334, 8.256], [2.947, 2.909, 11.665], [5.995, 3.208, 6.247], [0.04, 7.7, 5.792], [4.352, 5.691, 7.397], [5.735, 5.949, 11.82], [7.612, 3.67, 14.852], [7.597, 3.036, 6.142], [9.241, 5.176, 5.903], [3.041, 10.247, 9.317], [1.396, 2.823, 11.225], [5.979, 5.217, 10.41], [9.753, 3.099, 7.613], [9.233, 0.203, 11.906], [5.626, 4.54, 5.382], [3.855, 8.33, 7.697], [4.02, 8.399, 6.067], [4.667, 7.1, 5.331], [5.421, 1.825, 5.643], [1.115, 1.322, 7.823], [5.487, 9.508, 10.05], [2.792, 3.655, 7.658], [5.012, 0.698, 7.993], [2.661, 8.774, 8.719], [3.067, 4.83, 5.262], [6.817, 9.582, 15.288], [8.626, 5.834, 8.958], [9.558, 7.416, 17.514], [5.948, 3.047, 20.378], [2.261, 2.116, 24.736], [4.105, 5.631, 18.927], [2.366, 1.813, 18.701], [5.888, 5.965, 17.008], [7.511, 8.513, 24.309], [2.259, 5.927, 23.214], [0.51, 8.514, 24.312], [0.511, 3.263, 24.311], [7.511, 7.04, 22.921], [0.788, 0.629, 18.855], [0.51, 9.765, 22.727], [3.9, 0.486, 19.03], [0.511, 1.792, 22.922], [5.762, 7.368, 24.735], [0.511, 4.515, 22.729], [3.839, 9.764, 20.63], [9.258, 9.807, 24.682], [0.906, 6.918, 15.201], [1.921, 7.559, 17.644], [9.562, 8.724, 20.224], [9.26, 2.116, 24.735], [9.262, 3.454, 20.181], [4.011, 8.513, 24.312], [7.51, 1.79, 22.921], [4.793, 4.415, 17.156], [5.76, 5.927, 23.213], [5.725, 0.119, 20.962], [2.45, 5.641, 21.09], [5.688, 5.543, 21.11], [4.201, 9.655, 15.023], [2.26, 7.366, 24.738], [9.282, 0.574, 21.15], [5.759, 0.678, 23.211], [9.26, 7.366, 24.737], [2.765, 4.688, 16.693], [2.576, 4.998, 13.937], [4.008, 4.513, 22.73], [0.495, 10.135, 20.535], [7.51, 9.764, 22.725], [2.45, 6.933, 19.523], [4.008, 9.763, 22.728], [4.179, 3.052, 18.649], [2.258, 9.808, 24.686], [2.26, 0.678, 23.212], [0.511, 7.041, 22.922], [9.26, 0.678, 23.21], [5.76, 2.117, 24.736], [5.76, 4.559, 24.688], [7.462, 0.652, 19.009], [6.781, 6.682, 14.447], [7.51, 3.262, 24.312], [4.011, 1.791, 22.922], [0.504, 6.037, 19.377], [4.01, 7.04, 22.925], [7.508, 4.514, 22.728], [2.257, 4.558, 24.688], [7.497, 4.342, 20.612], [9.261, 5.927, 23.212], [5.768, 7.162, 18.593], [1.994, 3.308, 20.034], [7.446, 5.701, 19.133], [5.725, 1.496, 18.732], [4.192, 4.294, 20.513], [9.26, 4.556, 24.685], [1.952, 8.63, 20.418], [7.701, 9.939, 20.494], [5.761, 9.808, 24.685], [0.406, 4.432, 20.604], [9.036, 6.959, 19.445], [4.01, 3.262, 24.313], [0.505, 1.159, 15.773], [6.14, 4.763, 13.77], [4.293, 7.998, 19.79], [9.107, 8.133, 14.969], [6.347, 8.084, 11.245], [5.368, 8.615, 17.283], [2.139, 2.103, 16.762], [7.246, 8.195, 19.528], [0.452, 5.652, 13.567], [0.735, 3.511, 14.96], [0.515, 7.896, 16.598], [8.116, 3.258, 16.498], [0.435, 0.188, 13.972], [8.048, 8.298, 12.488], [6.566, 3.154, 17.553], [9.171, 5.815, 21.152], [9.133, 4.484, 17.066], [9.066, 1.775, 16.418], [2.496, 3.777, 15.168], [0.605, 9.622, 16.431], [5.337, 2.678, 12.55], [7.566, 8.244, 14.219], [3.932, 0.422, 12.644], [0.955, 1.414, 11.775], [4.742, 4.068, 15.184], [2.293, 0.578, 21.127]]}, "structure_after_r2SCAN": {"cell_angstrom": [10.5, 10.5, 30.0], "elements": "O O O O O Si O Si O O O O Si O Si O Si O Si O O O O Si O Si Si Si O Si O O O Si O Si Si O Si Si O O Si O O Si O Si O O O O O O O Si Si O O O O Si O O O O O O Si O O Si O O O O Hf O Hf Hf Hf Hf O O O O O O O Hf O O O O O O Hf O Hf Hf O O O O O O Hf O O O O Hf O Hf O O O Hf O Hf O O O O Hf O O O O O Hf Hf Hf O O Hf Hf O O Hf O Hf Hf Hf Lu Lu O O Lu O O O Lu O Mo Mo O O O O O O Mo O O Mo O O O O", "tags": "11101000101010011001111111101001000111111101001000110011101000000100001011211122222121222121112122121111212211212121222222112212221211111211211211111111111111111111111111", "positions_angstrom": [[4.737, 1.645, 10.254], [2.511, 7.895, 10.081], [7.125, 1.209, 10.976], [7.817, 4.798, 8.028], [0.633, 4.103, 11.924], [1.522, 1.25, 6.278], [5.402, 3.393, 7.772], [4.64, 0.647, 6.409], [3.104, 8.512, 12.733], [2.52, 8.545, 5.458], [4.509, 4.892, 9.734], [1.077, 5.396, 6.758], [4.591, 0.208, 9.458], [9.558, 6.74, 7.99], [8.636, 4.002, 6.872], [9.367, 1.198, 9.447], [1.939, 8.126, 11.635], [3.071, 0.876, 6.164], [10.462, 2.067, 8.631], [1.156, 6.831, 12.079], [5.624, 8.881, 12.998], [7.15, 6.318, 9.75], [3.16, 2.33, 14.216], [9.536, 4.38, 11.535], [8.964, 2.888, 11.428], [0.34, 0.139, 12.409], [5.502, 9.859, 16.145], [1.106, 8.886, 6.175], [6.606, 3.729, 10.545], [4.436, 5.568, 5.776], [0.708, 10.421, 5.715], [0.874, 2.964, 9.674], [4.964, 9.688, 5.775], [10.241, 6.297, 6.57], [1.336, 2.779, 5.672], [4.2, 9.513, 13.404], [5.965, 2.312, 11.041], [5.575, 0.812, 16.835], [3.792, 2.059, 12.767], [8.729, 1.372, 10.95], [8.984, 5.233, 12.75], [9.497, 5.16, 10.106], [2.011, 4.146, 6.304], [0.912, 9.376, 11.603], [1.316, 8.785, 7.802], [4.153, 4.334, 8.256], [2.967, 2.939, 11.646], [5.995, 3.208, 6.247], [0.04, 7.7, 5.792], [4.352, 5.691, 7.397], [5.741, 5.95, 11.806], [7.643, 3.702, 14.793], [7.597, 3.036, 6.142], [9.241, 5.176, 5.903], [3.031, 10.26, 9.298], [1.418, 2.857, 11.195], [5.979, 5.216, 10.398], [9.753, 3.099, 7.613], [9.262, 0.283, 11.985], [5.626, 4.54, 5.382], [3.855, 8.33, 7.697], [4.02, 8.399, 6.067], [4.667, 7.1, 5.331], [5.421, 1.825, 5.643], [1.115, 1.322, 7.823], [5.471, 9.519, 10.041], [2.792, 3.655, 7.658], [5.012, 0.698, 7.993], [2.661, 8.774, 8.719], [3.067, 4.83, 5.262], [6.884, 9.643, 15.223], [8.626, 5.834, 8.958], [9.662, 7.47, 17.461], [6.074, 3.19, 20.343], [2.378, 2.245, 24.705], [4.19, 5.737, 18.906], [2.477, 1.922, 18.71], [5.97, 6.033, 17.005], [7.628, 8.642, 24.278], [2.376, 6.056, 23.182], [0.628, 8.643, 24.28], [0.628, 3.392, 24.28], [7.628, 7.169, 22.89], [0.896, 0.741, 18.81], [0.627, 9.894, 22.695], [4.002, 0.573, 18.986], [0.628, 1.921, 22.89], [5.879, 7.497, 24.704], [0.628, 4.644, 22.697], [3.949, 9.876, 20.598], [9.376, 9.936, 24.651], [1.036, 7.034, 15.157], [2.007, 7.726, 17.623], [9.685, 8.864, 20.138], [9.377, 2.245, 24.704], [9.384, 3.581, 20.182], [4.128, 8.642, 24.281], [7.627, 1.92, 22.89], [4.86, 4.508, 17.154], [5.877, 6.056, 23.182], [5.838, 0.26, 20.912], [2.553, 5.78, 21.066], [5.801, 5.686, 21.069], [4.258, 9.717, 15.03], [2.377, 7.496, 24.706], [9.396, 0.692, 21.118], [5.877, 0.807, 23.179], [9.378, 7.495, 24.705], [2.845, 4.828, 16.666], [2.636, 5.095, 13.896], [4.126, 4.642, 22.699], [0.606, 10.263, 20.499], [7.627, 9.893, 22.694], [2.553, 7.064, 19.494], [4.126, 9.892, 22.696], [4.281, 3.149, 18.656], [2.375, 9.937, 24.654], [2.377, 0.807, 23.18], [0.628, 7.17, 22.891], [9.378, 0.807, 23.179], [5.877, 2.246, 24.704], [5.877, 4.688, 24.656], [7.575, 0.749, 18.955], [6.79, 6.738, 14.426], [7.627, 3.392, 24.28], [4.128, 1.92, 22.891], [0.621, 6.152, 19.337], [4.127, 7.169, 22.894], [7.625, 4.643, 22.697], [2.374, 4.687, 24.657], [7.627, 4.472, 20.58], [9.378, 6.056, 23.181], [5.882, 7.251, 18.587], [2.096, 3.435, 20.022], [7.575, 5.813, 19.091], [5.826, 1.577, 18.712], [4.311, 4.422, 20.5], [9.377, 4.685, 24.653], [2.07, 8.756, 20.399], [7.82, 10.058, 20.451], [5.878, 9.938, 24.653], [0.526, 4.569, 20.581], [9.153, 7.086, 19.406], [4.128, 3.392, 24.281], [0.623, 1.275, 15.775], [6.162, 4.811, 13.762], [4.403, 8.113, 19.759], [9.158, 8.107, 14.91], [6.35, 8.096, 11.236], [5.486, 8.694, 17.261], [2.251, 2.232, 16.776], [7.359, 8.298, 19.514], [0.486, 5.693, 13.604], [0.794, 3.606, 14.96], [0.605, 7.995, 16.558], [8.181, 3.309, 16.438], [0.572, 0.286, 13.958], [8.063, 8.361, 12.445], [6.659, 3.233, 17.522], [9.289, 5.958, 21.118], [9.205, 4.548, 16.962], [9.138, 1.829, 16.354], [2.564, 3.898, 15.156], [0.599, 9.724, 16.393], [5.346, 2.697, 12.544], [7.61, 8.281, 14.182], [3.929, 0.459, 12.653], [0.998, 1.42, 11.684], [4.792, 4.114, 15.191], [2.413, 0.714, 21.084]]}, "run_times": ["melt and quench of 2 cells with the learned potential PET-MAD, 64 runs (170 atoms): 2,502 to 6,261 s each on 4 vCPUs (AMD EPYC, Intel Xeon).", "r²SCAN relaxation, 128 runs (170 atoms): 121 to 1,230 s each on 16 vCPUs (AMD EPYC, Intel Xeon).", "HSE06 single point, 4 runs (170 atoms): 420 to 879 s each on 16 vCPUs (AMD EPYC)."]}